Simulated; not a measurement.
{"formula": "Sr2Pt4Ga3As", "space_group": "P-4m2", "property": "optical response and colour of a metal", "method": {"name": "r²SCAN", "program": "dft", "known_error": "In our tests on 21 metals, its reflectance near 633 nm missed the measured one by 4 percentage points in the median, but by 19 to 28 in copper, TiN and AuAl₂, and in an earlier test by 38 in VN."}, "notes": ["The spectrum is that of independent particles, without local fields or spin–orbit coupling. The free electrons' damping isn't calculated, but taken as 0.1 eV. The transitions between bands are smeared by 0.1 eV, and their lifetimes, which would smooth peaks and dips, are left out.", "A reflectance is a flat surface's at normal incidence, and the colour is that of its mirror reflection in daylight. They and ε are means over polarisations. The film is free-standing and has that mean ε, and the sunlight is AM1.5G. The sphere is far smaller than the wavelength, and a value for a range is a mean over photon energy.", "The lowest plasmon is taken as the first energy at which ε₁ rises through zero with an ε₂ under 2, or under 5 if that zero is sharp. The strongest peak of energy loss can lie far higher. Over 8 eV ε₁ often grazes zero, so the plasmon can be many eV wide, and another zero could have counted. Its energy hasn't been tested against measurement."], "values": {"unscreened_plasma_energy_of_free_electrons_eV": 4.26, "least_unscreened_plasma_energy_over_polarisations_eV": 2.29, "polarisation_of_plasmon_and_onset": "across c", "lowest_plasmon_eV": 12.38, "interband_onset_eV": null, "reflectance_percent": {"450 nm": 50, "550 nm": 62, "633 nm": 67, "650 nm": 68}, "permittivity_at_633_nm": {"ε1": -11, "ε2": 15}, "interband_ε2": {"0.5 eV": 58, "0.75 eV": 44, "1 eV": 30, "1.25 eV": 29, "1.5 eV": 34, "2 eV": 15, "3 eV": 7.4, "5 eV": 5.0}, "plasmonic_quality_−ε1/ε2_at_633_nm": 0.7, "colour_CIELAB": {"L*": 83, "a*": 0, "b*": 11, "C*": 11}, "sunlight_absorbed_by_an_opaque_piece_percent": 36, "daylight_through_a_10_nm_film_percent": 33, "width_of_hyperbolic_range_eV": 0.0, "absorption_of_a_small_sphere_in_water_um2_per_um3": {"400 to 700 nm": 25, "700 to 1350 nm": 4.2}, "mean_interband_ε2_from_800_to_2500_nm": 37}, "structure": {"cell": {"a": 4.471, "c": 9.909}, "sites": [["Sr", "2g", 0, 0.5, 0.2504], ["Pt", "1a", 0, 0, 0], ["Pt", "1b", 0.5, 0.5, 0], ["Pt", "2g", 0, 0.5, 0.6223], ["Ga", "1c", 0.5, 0.5, 0.5], ["Ga", "2g", 0, 0.5, 0.8774], ["As", "1d", 0, 0, 0.5]], "relaxed_in": "r²SCAN", "starting_structure": "a calculated one from the Alexandria database"}, "ground_state": {"method": "r²SCAN", "program": "dft", "energy_above_hull_meV_per_atom": 57, "magnetic_order": "none"}, "notes_on_the_results": {"notes": ["The free electrons' plasma energy is 4.26 eV (5.0 across c and 2.3 along c). The plasmon is given for light polarised across c, where the crystal conducts best. That polarisation's ε₁ first rises through zero at 4.54 eV, but with an ε₂ of 4.9 that is too damped to count as a plasmon. With such a loss a zero counts only if its width is under a fifth of its energy, and this one's width is 3.56 eV. The lowest zero that is sharp, or has little loss, is the plasmon at 12.38 eV.", "Up to 8 eV, the mean ε₂ of the transitions between bands has a local peak of 7.1 at 6.0 eV. For light polarised across c, the ε₂ of the transitions between bands is already over 1 at 0.3 eV, the lowest energy that is looked at, so no onset is given. A clear window, in which it stays under 1 just above the plasmon, is looked for only where the plasmon lies under 5 eV.", "At 633 nm, depending on the polarisation, it reflects 68% across c and 64% along c, a contrast of 3 points by the unrounded values.", "Between 0.5 and 5 eV, a small sphere of it in water absorbs with its most prominent peak at 4.43 eV, where its cross-section for each volume is 60 μm² per μm³ and ε is −0.26 + 5.1i for the polarisation that absorbs most. The sphere's plasmon needs ε₁ near −3.5 and a small ε₂.", "From 0.31 eV to 1.48 eV, ε₁ is negative for one polarisation and positive for another, and that is the widest of several such stretches. But to count as hyperbolic it has to be larger in size than ε₂ in both, and no such range is 0.05 eV wide. Within that stretch it comes nearest at 1.11 eV, where ε is −19 + 27i across c and 18 + 27i along c."]}, "run_times": {"this_property": ["r²SCAN single point with independent-particle optics (10 atoms, 294 k-points, 147-point k-mesh for the optics, 164 bands, k·p interpolation between the k-points): 2.2 min on 4 vCPUs (AMD EPYC)."]}}